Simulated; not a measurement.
{"material": "amorphous SiO₂/largely crystalline HfO₂ with an oxide layer of 75% P and 25% Nd", "family": "dipole layers between amorphous silica and largely crystalline hafnia", "design": {"dopant": "P", "codopant": "Nd", "share": 25}, "added_cations_1e14_per_cm2": {"Nd": 1.81, "P": 5.44}, "method": "Learned potentials made this structure. NEP89 quenched the two films, and PET-MAD relaxed them, and then, with every mass set to 25 u, melted the middle of the stack at 5000 K, held it at 3200 K for 4.5 ps, cooled it to 1400 K in 9 ps and then to 100 K, and relaxed it. r²SCAN in our DFT code at 500 eV (PAW, Γ point, dipole correction) then relaxed it for up to 12 steps, towards 0.12 eV/Å. Atoms tagged 0 stayed where the potentials put them, and those tagged 2 moved as one body. The undoped stacks' and crystalline oxides' values were calculated beforehand in our DFT code, with the same PAW files. A threshold shift is the vacuum step of a blank, which is the same stack with a layer of HfO₂, less this stack's. The learned potential is poor for open 4f shells, so it melted La in place of Nd, and only the DFT relaxation tells the two apart. There Nd is trivalent, with its 4f electrons held in the core, so their levels are left out of the gap. In trials with P alone, no chain of bonds joined the silica to the hafnia in 3 of 16 cells. The shift of such a cell is that of two separate faces with the oxide between them, and not of a bonded gate stack.", "check_against_measurements": {"summary": "This method missed its check against measured shifts twice. At first, against the stack with no layer, only three of La, Al, Y, Mg and Sc had the right sign, where four were asked. The blank was brought in after that, and Ti, Ta, Sr and three lanthanides were tried, the last with Y standing in for them in the melt. Differences between layers were then 0.32 V off (root mean square), where 0.25 was allowed and predicting no change gives 0.44. Against the blank, ten of the 11 shifts were too negative, and two of the three measured as positive weren't reproduced. The most negative shift was about twice the largest reported for it, and for the four new elements with negative measured shifts, differences were no better than predicting none. So the check supports a large change's direction, and not its size. Most measured doses are unknown, and two values are inferred from abstracts. The other elements, and the gap, thickness and energy, are unchecked.", "properties": {"threshold shift": {"bar": "missed, with differences between layers 0.32 V off, where 0.25 was allowed and predicting no change gives 0.44, and two of three measured positive shifts not reproduced", "least_change_taken_as_resolved": "0.75 V"}}}, "limits": "There is no silicon channel, gate metal or fixed charge, and the layer was put at the interface by hand. The potentials have no explicit long-range electrostatics. PET-MAD's energies favour large dipoles more than r²SCAN's do, so it probably exaggerates differences between layers. The slab's free faces can set its gap. The melt's height is fixed by an assumed volume for each oxide, which the added thickness mostly repeats.", "caution": "Some of these results are doubtful; see the notes after them.", "zero_of_the_shifts": "The blank only adds HfO₂ to HfO₂, which should shift nothing, yet its vacuum step lies 0.26 ± 0.05 V from that of the stack with no layer, for an unknown cause. So the zero of these shifts is unsure by about that much, and those from the blank were mostly more negative than the measured ones.", "cells": 126, "threshold_shift_V": {"mean": -0.706, "standard_error": 0.099}, "added_thickness_angstrom": {"mean": 3.592, "standard_error": 0.03}, "slab_gap_r2SCAN_plus_HSE06_opening_eV": {"mean": 4.815, "standard_error": 0.068}, "energy_per_cation_from_crystalline_oxide_eV": {"mean": -0.82, "standard_error": 0.036}, "single_cells_shifts_V": [-0.21, -1.45, 0.34, 0.07, -1.0, -1.69, 1.13, -1.95, -1.03, 0.02, -1.33, -0.33, -0.65, -3.67, 1.18, -0.83, -0.8, -0.46, 2.07, -0.24, 0.26, 0.5, -0.09, -0.16, 0.18, -0.22, -1.95, -2.59, -0.02, -1.05, 0.4, -0.81, -0.17, -1.0, 1.73, -1.15, 0.2, -3.27, -0.74, -0.17, 1.34, -0.19, -0.61, -1.68, -1.06, -0.9, -1.04, -1.92, -0.39, 0.2, -1.49, -1.91, -1.55, 1.11, -0.42, -2.05, -1.25, -1.64, -0.19, -1.93, -0.4, -1.13, -1.27, -1.33, -1.01, -1.86, -1.15, -3.25, -0.24, -0.44, -2.54, 0.55, 2.31, -1.73, -1.22, -1.16, 0.02, -1.91, 1.13, -0.08, -1.37, 1.86, -0.26, -1.63, -1.08, -1.99, 0.98, -1.44, 0.26, -1.5, -2.36, -0.08, -0.05, 0.7, 0.25, -2.23, -1.52, -0.79, -1.02, 0.02, -0.9, 0.31, -0.02, 0.05, -1.16, -0.99, 1.15, -0.39, -1.17, -1.04, -0.93, -0.39, -0.78, -0.5, -0.28, 0.52, -2.78, -0.83, -1.76, -1.21, 0.26, -0.77, -1.14, -2.47, -0.28, -2.93], "report": "Means over 126 cells, each ± its standard error. Learned potentials melted, quenched and relaxed them, and r²SCAN relaxed their middles further.\nLeft out: 2 because the gap was under 0.2 eV.\nThreshold shift from the blank: −0.71 ± 0.10 V. Single cells scatter by 1.11 V, with quartiles of −1.36, −0.80 and −0.03 V.\nThat is a dipole of −0.26 ± 0.04 D for each added cation, counted positive where the hafnia's side is positive.\nFrom the stack with no layer, the shift would be −0.43 ± 0.10 V. The check against measurements didn't settle which zero is better.\nFormal ionic charges on the same atoms, with no electronic screening, would give −1.60 ± 0.36 V from the blank.\nIn 4 of the cells, HSE06 at fixed atoms moves the shift by −0.02 ± 0.02 V. That isn't included.\nNo measured shift was compared for Nd.\nNo measured shift was compared for P.\nNd: effective coordination number 5.2, with Nd–O bonds of 2.37 Å. Of its oxygens, 19% also bind Si and 42% Hf. Its depths have a standard deviation of 1.8 Å.\nP: effective coordination number 3.9, with P–O bonds of 1.54 Å. Of its oxygens, 16% also bind Si and 57% Hf. Its depths have a standard deviation of 1.9 Å.\nAgainst the stack with no layer, Si–O–Si bridges change by +1.0 ± 0.2 a cell, and oxygens on just one Si by −2.0 ± 0.3. Against the blank, whose HfO₂ itself opens about two bridges, they change by +3.1 ± 0.2 and −6.1 ± 0.3.\nThickness added to the stack with no layer: +3.59 ± 0.03 Å. The melt was held 3.55 Å taller, by an assumed 48.9 Å³ for each added cation with its oxygen, so this thickness mostly repeats an input.\nGap of the whole slab: 4.81 ± 0.07 eV, against 5.09 in the blank. It is r²SCAN's mean of 3.73 eV, plus the 1.09 eV that HSE06 adds in 4 of the cells.\nIn r²SCAN the highest filled state lies 95% on O, with 39% in the two unmelted outer layers. In r²SCAN the lowest empty state lies 47% on O, 42% on Hf, 8% on Si, with 59% in the two unmelted outer layers. A state's shares are as our DFT code divides it among the atoms, and another division would give other shares.\nEnergy to take in a cation from Nd₂O₃ (space group 206, relaxed in r²SCAN in VASP) and P₂O₅ (space group 62, relaxed in r²SCAN in VASP): −0.82 ± 0.04 eV. It includes what the fast quench leaves in the glass.\nThe learned potential is poor for open 4f shells, so it melted La in place of Nd, and only the DFT relaxation tells the two apart. There Nd is trivalent, with its 4f electrons held in the core, so their levels are left out of the gap.\nIn trials with P alone, no chain of bonds joined the silica to the hafnia in 3 of 16 cells. The shift of such a cell is that of two separate faces with the oxide between them, and not of a bonded gate stack.\nr²SCAN's root mean square force on the melted atoms was 0.29 eV/Å before it relaxed them. The largest force left in a cell has a median of 0.10 eV/Å, and is at most 6.58.", "notes_on_the_results": {"known_limit": "Where our DFT code holds a lanthanide's 4f shell in the core, it uses pslibrary's PAW files with an added f projector. That projector was set by agreement with VASP, so a repeat in VASP isn't wholly independent. "}, "run_times": ["melt and quench of 2 cells with the learned potential PET-MAD, 64 runs (170 atoms): 2,519 to 5,143 s each on 4 vCPUs (AMD EPYC, Intel Xeon).", "r²SCAN relaxation in our DFT code, 127 runs (170 atoms): 147 to 1,183 s each on 16 vCPUs (AMD EPYC, Intel Xeon).", "HSE06 single point in our DFT code, 4 runs (170 atoms): 701 to 963 s each on 16 vCPUs (Intel Xeon).", "r²SCAN relaxation in our DFT code (170 atoms): 905 s on 16 vCPUs (Intel Xeon)."]}